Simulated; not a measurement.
{"step": "Ir(MeCp)(cod)* → Ir(MeCp)* + cod*", "abbreviations": {"MeCp": "methylcyclopentadienyl, C6H7", "cod": "1,5-cyclooctadiene, C8H12"}, "face": "Ir(100)", "about": "Part of a network of reactions for the thermal atomic layer deposition of Ir on itself. The slab was cut from the crystal at rev-vdW-DF2's lattice (a = 3.859 Å), and is 7.7 Å thick, with its lowest 60% of atoms held. In rev-vdW-DF2 its surface energy is 22% above that of the lowest face that was tried, (111). In rev-vdW-DF2's tests of this slab with Cl, CO and an adatom, a finer k-mesh than the energies' moved an energy of adsorption by up to 0.009 eV (0.5%), a wider cell (where the site was the same) by 0.02 eV (0.9%), and more held layers by 0.06 eV (3.3%), where the percentages are of those energies' mean size. This face is as it was cut. A real clean Ir(100) takes on a denser, nearly hexagonal top layer, which many adsorbates undo, and which wasn't calculated.", "method": "Plane-wave PAW DFT in our DFT code. rev-vdW-DF2 made the structures and vibrations, from starts that learned potentials proposed, and r²SCAN+rVV10, optB88-vdW and RPBE are single points on those structures. optB88-vdW is close kin to rev-vdW-DF2, so their agreement shows little, and RPBE has no dispersion, so it binds large fragments too weakly. A star marks what is adsorbed. Each fragment is alone in its cell on a clean face, where a film that grows is crowded and rough. Energies are electronic, with no zero-point energy unless they say so. The slab is Ir125, with its lowest 75 atoms held, in a cell of 1.86 nm² by 27.5 Å, with a dipole correction. Its k-mesh is 2×2 shifted for structures and 3×3 shifted for energies, which are extrapolated from a Gaussian smearing of 0.2 eV. Each energy had a search for lower electronic states. rev-vdW-DF2's also tested for a magnet, and the other methods have spin only where it found one. Wavenumbers are with the slab held still, so by the reduced mass the stretch of a bond to one of its atoms is too low, by up to about half where that atom is much the lighter. Reactants and products are each at their lowest found, and apart, from runs that aren't among those timed here. For a metal complex that any cycle doses, a whole silane, H2, O2, O3 and N2O, that is only among the forms in which it lands from the gas. Free molecules and solids were relaxed in rev-vdW-DF2 too, in cells and meshes of their own, and each method has one cutoff for them and the slab. Atoms count as bonded within 1.22 times the sum of their covalent radii plus 0.1 Å, and hollows of different stacking aren't told apart.", "search": "The learned potential PET-MAD began 64 scans, and refined the lowest, which it also tried at 24 other places. Another learned potential climbed from 32 copies of the lowest tops. DFT tried 2 of the lowest paths, and a lower one may exist. Moves between sites and conformers are taken to be faster than the step. One calculator jumped between all these structures, which is the likely cause of any warning on its trajectory's energy.", "known_errors": ["Against 15 barriers of small molecules on Ru, Rh, Ir and NiAl, derived from measurements (three are those of functionals that match molecular beams, one of them RPBE), the mean absolute error was 0.41 eV (46% of the mean size) in rev-vdW-DF2, 0.50 (55%) in r²SCAN+rVV10, 0.35 (39%) in optB88-vdW and 0.16 (18%) in RPBE. On average rev-vdW-DF2 put the 7 from the gas 0.56 eV (77%) too low, the 5 splittings on the surface 0.29 eV (31%) too low and the 3 recombinations 0.28 eV (22%) too high. In rev-vdW-DF2, 29 differences between them of over 0.2 eV (0.87 on average) were 58% off, and 86% had the right sign. So rev-vdW-DF2 missed our pass mark (0.2 eV and 25%, with differences under 50% off and 85% right in sign). RPBE met it. Trends between faces are barely tested. No measured case had a halogen, a precursor or a large ligand, or was on Mo or a silicide.", "In all 26 whole reactions that were checked against tabulated enthalpies (of metal halides, carbonyls and RuO₄), all four methods put the way from the gaseous precursor to the film too far uphill, by a mean 1.6 to 1.9 eV a molecule (47% to 57% of the mean size). Their spread doesn't show this error, and how it's shared among the steps is unknown.", "A random 162 steps were searched again on PET-MAD alone, about three times as hard and from another seed. In rev-vdW-DF2 its top was over 0.1 eV lower (about 14% of a typical barrier) in 24, and that much higher in 11. Only 10 of the lower ones were converged saddles that lead to the products, and those were at most 0.5 eV lower.", "As a test of the program alone, VASP made r²SCAN+rVV10 single points on the same structures for 1099 steps of smaller fragments without spin. Its barriers differed from our DFT code's by a mean 0.004 eV (0.6% of their mean size), and by at most 0.03."], "outcome": "On the lowest proposed path DFT couldn't converge this step's saddle, so the barrier is only an estimate, which may be too high or too low. The top is no stationary point: DFT relaxed it with its reacting coordinates held where PET-MAD's path was highest, and with springs on any other bond within the adsorbate that was about to part. Its distances from the slab were held too, as a first relaxation slid away from that point or was otherwise unsound. ", "reaction_energy_eV": {"rev-vdW-DF2": -3.52, "r²SCAN+rVV10": -3.88, "optB88-vdW": -3.47, "RPBE": -2.76, "range": "1.12 eV, 33% of their mean size (0.41 eV without RPBE)", "signs": "agree"}, "in_rev-vdW-DF2": {"apart": {"Ir(MeCp)(cod)*": "C to 1 Ir (×3)", "Ir(MeCp)*": "Ir to 4 Ir", "cod*": "C to 1 Ir (×4)"}, "at_the_top": {"bonds_to_the_slab_Å": {"C15–Ir(s)": [2.16, 2.22], "C17–Ir(s)": [2.08, 2.48], "H18–Ir(s)": [1.94]}, "own_bonds_Å": {"Ir1–C6": 2.25, "C2–C6": 1.49, "Ir1–C7": 2.17, "C6–C7": 1.46, "Ir1–C9": 2.22, "C7–C9": 1.45, "Ir1–C11": 2.27, "C9–C11": 1.43, "Ir1–C13": 2.26, "C6–C13": 1.43, "C11–C13": 1.44, "Ir1–H16": 1.84, "C15–H16": 1.28, "C15–C17": 1.48, "C17–H18": 1.18, "C17–C19": 1.51, "C19–C22": 1.53, "Ir1–C25": 2.18, "C22–C25": 1.52, "Ir1–C27": 2.24, "C25–C27": 1.44, "C27–C29": 1.5, "C15–C32": 1.53, "C29–C32": 1.53}, "bader_charge_e": 0.16, "bader_charges_e": {"Ir1": 0.4, "C2": 0.05, "C6": -0.04, "C7": -0.09, "C9": -0.08, "C11": -0.08, "C13": -0.12, "C15": -0.21, "C17": -0.17, "C19": 0.06, "C22": 0.05, "C25": -0.1, "C27": -0.09, "C29": 0.06, "C32": 0.04}, "work_function_eV": {"clean": 5.81, "with_it": 4.3}, "d_band_centre_of_the_bonded_atoms_when_clean_eV": -2.03, "largest_move_of_a_slab_atom_Å": 0.15, "wavenumbers_cm-1": "69i 28i 24 44 64 74 94 103 133 140 162 181 185 192 214 258 280 307 318 324 337 359 384 439 466 521 537 560 575 602 652 665 753 757 778 792 801 834 846 856 866 875 882 896 914 936 958 985 991 994 999 1011 1015 1036 1042 1065 1112 1129 1158 1180 1193 1202 1210 1211 1241 1268 1280 1293 1302 1319 1323 1334 1349 1354 1364 1367 1377 1411 1418 1424 1431 1432 1441 1451 2056 2845 2890 2894 2915 2915 2918 2928 2935 2968 2981 2985 3001 3010 3014 3106 3114 3145"}}, "notes": ["Ir(MeCp)(cod)* is taken as it lands from the gas, with no full bond from its Ir to the slab. A form with one may be much lower, and may be the one in which it lands on another face.", "Whatever has over nine atoms other than H is in a wider cell than the rest. Each energy is taken against its own cell's clean slab."], "run_times": ["a search for a fragment's poses with the learned potential PET-MAD (159 atoms): 2,670 s on 16 vCPUs (Intel Xeon).", "a search for a step's saddles with the learned potential PET-MAD (159 atoms): 11,904 s on 16 vCPUs (Intel Xeon).", "rev-vdW-DF2 search for a saddle and its ends in our DFT code, with the learned potential PET-MAD choosing the steps (159 atoms): 25,904 s on 16 vCPUs (AMD EPYC).", "rev-vdW-DF2 relaxation of a slab in our DFT code (125 atoms): 186 s on 16 vCPUs (Intel Xeon).", "a run of our DFT code that needed more memory, 2 runs (125 to 159 atoms): 365 to 756 s each on 16 vCPUs (Intel Xeon).", "rev-vdW-DF2 single point on a slab in our DFT code, with a search for lower electronic states, 2 runs (125 to 159 atoms): 887 to 1,316 s each on 32 vCPUs (Intel Xeon).", "r²SCAN+rVV10 single point on a slab in our DFT code, with a search for lower electronic states, 2 runs (125 to 159 atoms): 524 to 1,905 s each on 16 vCPUs (AMD EPYC, Intel Xeon).", "optB88-vdW single point on a slab in our DFT code, with a search for lower electronic states, 2 runs (125 to 159 atoms): 178 to 798 s each on 16 vCPUs (AMD EPYC, Intel Xeon).", "RPBE single point on a slab in our DFT code, with a search for lower electronic states, 2 runs (125 to 159 atoms): 165 to 388 s each on 16 vCPUs (AMD EPYC, Intel Xeon).", "rev-vdW-DF2 single point on a slab in our DFT code, with a search for lower electronic states (125 atoms): 92 s on 16 vCPUs (AMD EPYC).", "searches for saddles and their ends with a learned potential, and not DFT (159 atoms): 25 s on one shared H100.", "rev-vdW-DF2 relaxation of a held top in our DFT code, with the learned potential PET-MAD choosing the steps (159 atoms): 249 s on 16 vCPUs (AMD EPYC).", "rev-vdW-DF2 force constants of an adsorbate by finite differences in our DFT code, 6 runs (159 atoms): 1,938 to 5,069 s each on 16 vCPUs (AMD EPYC, Intel Xeon)."]}